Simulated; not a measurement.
{"formula": "Mg2ZnP2", "space_group": "P3m1", "property": "piezoelectric response", "method": {"name": "r²SCAN, from the Berry phases and stresses of strained cells, the Born charges and the vibrations at Γ, at 0 K", "program": "dft", "known_error": "In our tests of r²SCAN on three crystals like wurtzite, d₃₃ was 2 to 20% from the measured one, and a soft crystal's coefficients, or those whose electrons' and atoms' parts largely cancel, can be much further off."}, "notes": ["The coefficients are the independent ones of one domain, in Voigt's notation, with x along a and y in the plane of a and b. e is for a held strain, and d for a free crystal. Both change sign in the inverted crystal.", "The remaining notes are on the crystal's structure and ground state.", "The gap in r²SCAN is typically 20 to 30% too narrow, by our tests."], "values": {"largest_longitudinal_e_C_per_m2": 2.1, "largest_longitudinal_d_pC_per_N": 24.8, "largest_shear_d_pC_per_N": 31.7, "size_of_hydrostatic_d_pC_per_N": 9.6, "largest_longitudinal_g_mV_m_per_N": 85.2, "largest_thickness_coupling_k2_percent": 15.1, "largest_shear_thickness_coupling_k2_percent": 12.1, "largest_clamped_film_e31f_C_per_m2": 1.29, "largest_harvesting_figure_GPa": 6.1, "e_C_per_m2": {"e15": -0.74, "e22": -0.01, "e31": 0.55, "e33": -2.1}, "d_pC_per_N": {"d15": -30.5, "d22": 4.2, "d31": 7.6, "d33": -24.8}, "elastic_constants_GPa": {"C11": 142, "C12": 52.4, "C13": 37.9, "C33": 108, "C44": 27.7, "C14": -12.5}}, "structure": {"cell": {"a": 4.015, "c": 6.551}, "sites": [["Mg", "1a", 0, 0, 0], ["Mg", "1b", "1/3", "2/3", 0.3596], ["Zn", "1c", "2/3", "1/3", 0.7272], ["P", "1a", 0, 0, 0.6099], ["P", "1c", "2/3", "1/3", 0.1335]], "relaxed_in": "r²SCAN", "starting_structure": "a calculated one from the Materials Project"}, "ground_state": {"method": "r²SCAN", "program": "dft", "energy_above_hull_meV_per_atom": 15, "magnetic_order": "none"}, "notes_on_the_results": {"notes": ["The longitudinal e is largest in size along c, at −2.10 C/m². Of that, −0.40 comes from the electrons with the atoms held, and −1.70 from the atoms' shifts.", "A plate's most nearly longitudinal thickness vibration has a coupling k² of up to 15.1%, with the plate's normal along c. Along it, the static permittivity with the cell held is 26.1, and the stiffness against stretching is 108 GPa. A shear thickness vibration's k² is up to 12.1%, with the normal along (x, y, z) = (0.00, 0.82, 0.57). Its motion is along (x, y, z) = (0.00, −0.46, 0.89), with an e of 1.01 C/m² in size and a stiffness at zero field of 35.1 GPa. The static permittivity along that normal is 23.6.", "In a film that its substrate holds in the plane, the transverse coefficient e₃₁,f, which is the charge on its faces for a stretch in the plane, is up to 1.29 C/m² in size, with the film's normal along (x, y, z) = (0.04, 0.00, 1.00). With that normal, e₃₁,f is +1.29 C/m² for a stretch along (x, y, z) = (0.66, 0.75, −0.03), against +1.27 for one across that. Of the +1.29, +0.23 comes from the electrons with the atoms held, and +1.06 from the atoms' shifts, to which the vibration at 228 cm⁻¹ (74% Mg and 19% P, by kinetic energy) gives +0.58. The harvesting figure e₃₁,f²/ε is up to 6.1 GPa, with the normal along (x, y, z) = (0.00, 0.06, 1.00), where the film's relative permittivity is 30.7.", "In size, the largest longitudinal d is 24.8 pC/N, along c. The largest voltage coefficient g of a plate with electrodes on its faces, which is d over the free crystal's permittivity, both along its normal, is 85.2 mV m/N, along c. The largest shear coefficient of any cut is 31.7 pC/N in size, with the field along (x, y, z) = (0.00, 0.96, 0.27), and the shear in a plane that contains the field. The hydrostatic coefficient, which is the polarisation that an equal pressure on all sides gives, is 9.6 pC/N in size. For a field along the polar axis, in whichever sense gives the larger result, the least of the three principal strain coefficients is −7.6 pC/N."]}, "run_times": {"this_property": ["r²SCAN DFPT Γ-point phonons, permittivity and Born charges with their ground state (5 atoms, 196 k-points, 600-point k-mesh for the density and further k-points of its own for the field's response): 52 s on 4 vCPUs (AMD EPYC 9R45).", "r²SCAN single point with Berry-phase polarisation, 5 runs (5 atoms, 320 k-points): 8 to 11 s each on 4 vCPUs (AMD EPYC), summing to 51 s.", "Together these used 6.9 vCPU-minutes."]}}